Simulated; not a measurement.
{"formula": "Y9Al5S21", "space_group": "R3", "property": "spin–orbit splittings at the band edges", "method": {"name": "r²SCAN with spin–orbit coupling", "program": "dft", "known_error": "In our tests on 11 semiconductors with no atom heavier than tellurium, r²SCAN's split-off energies were typically 5% under the measured ones (in Carrier and Wei, arXiv:cond-mat/0403409), while its gaps are usually too narrow, and its spin splittings have had only one test against measurement (Sakano et al., arXiv:1205.3005)."}, "notes": ["The bands, and so the gap, were made self-consistent with spin–orbit coupling, with no atom moved.", "Coordinates of k are in the reciprocal axes of the conventional cell.", "The remaining notes are on the crystal's structure and ground state.", "The gap in r²SCAN is typically 20 to 30% too narrow, by our tests."], "caution": "Some of these results are doubtful; see the notes after them.", "structure": {"cell": {"a": 16.695, "c": 18.307}, "sites": [["Y", "9b", 0.0202, 0.8254, 0], ["Y", "9b", 0.0244, 0.8196, 0.3226], ["Y", "9b", 0.0294, 0.826, 0.6604], ["Y", "9b", 0.1531, 0.4622, 0.4886], ["Y", "9b", 0.1565, 0.466, 0.8291], ["Y", "9b", 0.1611, 0.4689, 0.1654], ["Al", "3a", 0, 0, 0.212], ["Al", "3a", 0, 0, 0.3939], ["Al", "3a", 0, 0, 0.7108], ["Al", "3a", 0, 0, 0.8933], ["Al", "9b", 0.0014, 0.3383, 0.6864], ["Al", "9b", 0.0043, 0.6682, 0.5197], ["S", "9b", 0.0002, 0.3347, 0.8982], ["S", "9b", 0.001, 0.6689, 0.7315], ["S", "9b", 0.0103, 0.4598, 0.4033], ["S", "9b", 0.0105, 0.886, 0.4574], ["S", "9b", 0.0112, 0.8921, 0.7965], ["S", "9b", 0.0129, 0.8847, 0.1438], ["S", "9b", 0.0184, 0.4659, 0.74], ["S", "9b", 0.0238, 0.4625, 0.0708], ["S", "9b", 0.119, 0.0113, 0.2976], ["S", "9b", 0.1235, 0.0086, 0.9571], ["S", "9b", 0.1252, 0.7824, 0.9066], ["S", "9b", 0.1293, 0.0151, 0.6427], ["S", "9b", 0.1292, 0.7723, 0.2376], ["S", "9b", 0.1331, 0.7816, 0.5699]], "relaxed_in": "r²SCAN", "starting_structure": "a calculated one from the Materials Project"}, "values": {"r²SCAN_gap_without_the_coupling_eV": 2.84, "r²SCAN_gap_with_the_coupling_eV": 2.8, "valence_top_at": "Γ", "conduction_bottom_at": "near k = (0, 0, 1.06)", "valence_spin_splitting_meV": 0, "valence_spin_splitting_coefficient_α_eV_Å": 0.07, "conduction_spin_splitting_meV": 1}, "ground_state": {"method": "r²SCAN", "program": "dft", "energy_above_hull_meV_per_atom": 7, "magnetic_order": "none"}, "notes_on_the_results": {"notes": ["Without the coupling, the valence edge at Γ has three levels within 146 meV. With it, the second pair of levels there lies 55 meV lower than the first, and the third 198 meV lower. The closest fit to one threefold level has a split-off energy of 102 meV. That doesn't count as a value, since without the coupling another level lies only 206 meV beyond them, and may be among those pairs.", "Without the coupling, the conduction edge isn't a threefold level that lies clear of the other bands, so it gets no split-off energy.", "Spins at the valence edge: the band's two branches lie within 1 meV of each other. Near Γ they part by 2αk, with a linear coefficient α of 0.07 eV Å along [0 0 1] and next to nothing across it. The spins keep mostly to one axis, along [0 0 1]. Their component along it makes up 100% of their squared length, with each direction of k weighted by its splitting squared. Rashba's pattern makes up 0% of the spins' squared length, with the same weights.", "Spins at the conduction edge: the band's two branches lie 1.1 meV apart. The edge lies 0.150 Å⁻¹ from the zone-boundary point k = (0, 1, 0.5), where time reversal makes them meet, and 87 meV lower than the band there. That is more than the splitting, so the edge has been moved by something else, and no linear coefficient describes it."]}, "run_times": {"this_property": ["r²SCAN+SOC single point with band energies (70 atoms, 2×2×2 k-mesh, with a search for the band edges over many further k-points): 10 min on 16 vCPUs (Intel Xeon)."]}}